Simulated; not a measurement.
{"formula": "SrZn2(AsO4)2", "space_group": "P2_1/c", "property": "point defect", "of": {"defect": "Al on Zn's site", "site": ["Zn", "4e", 0.0769, 0.6851, 0.0485]}, "method": {"name": "HSE06 supercell at one k-point, with the atoms held where r²SCAN left them after a search in PBEsol, and corrected for its size", "program": "VASP 6.6.1, with our DFT code for the band gap and the permittivities, and pydefect 0.10.1 for the correction", "known_error": "Twenty donors' levels were 0.13 eV from measured ones on average, but the eight deeper than 0.1 eV were 0.3 off and the worst 1.2."}, "notes": ["Charges from +1 to −1 were calculated, in a supercell of 104 atoms whose images lie 12.4 Å apart. There, at one mean-value k-point, away from Γ, VASP relaxed twelve defect structures with PBEsol, and then, with r²SCAN, the best at each charge that the defect held. A relaxation stops, often at its first step in the second functional, once it is predicted to gain under 4 meV more in the first or 8 meV in the second, and that gain is counted. One that runs out of steps may have up to 50 meV left. The size correction (after Kumagai and Oba) uses a static permittivity of 7.1 to 7.6 by axis. Of two sites it is on the one that is lowest at a charge of +1, by 0.03 eV in PBEsol. Its other charges were started only there, and on another site its levels may differ.", "Only the nearest neighbours are listed, so longer bonds may be left out.", "The remaining notes are on the crystal's structure and ground state.", "The gap in r²SCAN is typically 20 to 30% too narrow, by our tests."], "caution": "Some of these results are doubtful; see the notes after them.", "values": {"host_band_gap_eV": 5.08, "stable_charges": null, "transition_levels": [{"charges": "+1/-1", "above_valence_band_eV": null, "below_conduction_band_eV": null}]}, "structure": {"cell": {"a": 8.597, "b": 9.753, "c": 9.278, "beta": 92.06}, "sites": [["Sr", "4e", 0.2487, 0.0834, 0.1149], ["Zn", "4e", 0.0769, 0.6851, 0.0485], ["Zn", "4e", 0.4276, 0.0735, 0.7217], ["As", "4e", 0.0595, 0.0827, 0.7512], ["As", "4e", 0.4503, 0.7033, 0.062], ["O", "4e", 0.0195, 0.0647, 0.312], ["O", "4e", 0.0607, 0.6255, 0.6151], ["O", "4e", 0.0693, 0.2002, 0.6189], ["O", "4e", 0.2382, 0.0664, 0.8324], ["O", "4e", 0.2832, 0.6322, 0.0002], ["O", "4e", 0.4164, 0.2056, 0.5677], ["O", "4e", 0.4283, 0.6331, 0.6186], ["O", "4e", 0.4746, 0.1037, 0.3025]], "relaxed_in": "r²SCAN", "starting_structure": "a measured one from the Crystallography Open Database"}, "ground_state": {"method": "r²SCAN", "program": "our DFT code", "energy_above_hull_meV_per_atom": 0, "magnetic_order": "none"}, "notes_on_the_results": {"notes": ["VASP then ran HSE06 on three of the defect's structures and on the perfect cell, with the atoms held. Those are the states that were stable in r²SCAN or might become so, and the hybrid hasn't tested any other charge. The valence-band top is the perfect cell's highest level, moved by r²SCAN's step from its k-point to the true top, and the gap of 5.1 eV is HSE06's by our DFT code.", "As the Fermi level rises through the gap, the defect's charge seems to go from +1 to −1. (+1/−1) isn't settled: at a charge of 0, the study in r²SCAN, with self-interaction taken out, traps its electron, and the hybrid binds it less than that study does, and by under 0.6 eV if at all, on a structure from that study. Whatever that state's energy, the charges +1 and −1 cross 4.34 eV above the valence-band top and 0.73 eV below the conduction-band bottom, so the donor level is at least that deep. The charge of −1 may not be stable at all, since the state at a charge of 0 may lie lower.", "Counting from the valence-band top, the study from r²SCAN's energies, in the same gap, has (+1/0) at 3.89 eV; (0/−1) unsettled at 4.43 eV. That study's energy at a charge of 0 isn't plain r²SCAN's, whose self-interaction tends to spread a carrier. The trapped electron's energy is taken from its orbital, as calculated in the same structure without that carrier. Not all of that study's levels are settled.", "At a charge of +1, it has 4 O at 1.76 to 1.78 Å, where Zn had 4 O at 1.92 to 1.97 Å. At a charge of −1, it has 5 O at 1.78 to 2.11 Å, where Zn had 4 O at 1.92 to 1.97 Å, and lies 0.7 Å off the site, and 2 O atoms have moved 1.0 Å off their sites.", "With self-interaction taken out, the study in r²SCAN traps an electron 1.19 eV from the conduction-band bottom, at a charge of 0. Methods can differ by half an eV or more on such a carrier, even on one structure.", "At a charge of −1 the extra electrons spread widely from each of the search's usual starting structures that settled in PBEsol, whose conduction band lies too low. So four distorted starting structures were relaxed again at a k-point where that band lies 0.46 eV higher. The lowest structure that kept those electrons localised was relaxed in r²SCAN at the usual k-point, and kept them there too.", "These further numbers aren't settled. A state at a charge of 0 isn't counted, since a carrier is bound less than in r²SCAN with its self-interaction taken out. If it is counted, then by HSE06's own states, at +1, 0 and −1, the metastable (+1/0) lies 0.21 eV below the conduction-band bottom.", "HSE06 often makes so wide a gap too narrow, by a few tenths of an eV or, in the widest, by over 2 eV, so levels may lie further from one edge or both than is given, and one just inside the true gap may be missed."]}, "run_times": {"this_property": ["Our DFT code, r²SCAN single point (52 atoms, 16 k-points): 14 s on 16 vCPUs (AMD EPYC).", "Our DFT code, HSE06 single point (52 atoms, 8 k-points): 3.6 min on 32 vCPUs (AMD EPYC).", "Our DFT code, r²SCAN single point with band energies (52 atoms, 36 k-points, bands at 4 k-points): 24 s on 16 vCPUs (AMD EPYC).", "Our DFT code, r²SCAN DFPT Γ-point phonons, permittivity and Born charges with their ground state (52 atoms, 16 k-points, further k-points of its own for the field's response): 5.8 min on 16 vCPUs (AMD EPYC).", "pydefect, finite-size charge corrections, 21 runs: 2 to 3 s each on 4 vCPUs, summing to 54 s.", "Its runs, timed or not, include those on the perfect crystal, and the semilocal search for the defect's structures."]}}